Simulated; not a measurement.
{"formula": "Zn3AsICl2", "space_group": "Pm", "property": "relaxed structure and formation energy", "method": {"name": "r²SCAN+rVV10", "program": "dft"}, "notes": ["A learned potential took the relaxation's first steps, and DFT finished it. No distortion of lower symmetry was looked for, except any that an order of spins or orbitals brings, so the crystal may be unstable against one.", "The values with spin–orbit coupling rest on a further run, with no atom moved. All the others leave it out.", "The hull is built from a list of measured and predicted phases of these elements, in the same method. Most of those were relaxed by a learned potential and then loosely by DFT, which in a few left the potential's cell as it was.", "A label such as Zn1 counts that element's sites, in the structure's order.", "Our list of phases has no other structure of this formula, so none was compared.", "The gap in r²SCAN+rVV10 is typically 20 to 30% too narrow, by our tests."], "structure": {"cell": {"a": 6.708, "b": 4.096, "c": 6.792, "beta": 94.98}, "sites": [["Zn", "1a", 0, 0, 0], ["Zn", "1a", 0.2718, 0, 0.5125], ["Zn", "1b", 0.4528, 0.5, 0.9682], ["As", "1a", 0.3075, 0, 0.8609], ["I", "1b", 0.4881, 0.5, 0.3771], ["Cl", "1a", 0.9654, 0, 0.3336], ["Cl", "1b", 0.808, 0.5, 0.9087]], "relaxed_in": "r²SCAN+rVV10", "before_relaxation": {"source": "a calculated one, made by putting other elements into a structure from the Materials Project or the Crystallography Open Database and relaxing it with the learned potential PET-OMat", "space_group": "Pm", "cell": {"a": 6.864, "b": 4.188, "c": 6.972, "beta": 93.14}, "sites": [["Zn", "1a", 0, 0, 0], ["Zn", "1a", 0.2667, 0, 0.5077], ["Zn", "1b", 0.4455, 0.5, 0.9568], ["As", "1a", 0.3053, 0, 0.8527], ["I", "1b", 0.4761, 0.5, 0.3635], ["Cl", "1a", 0.9685, 0, 0.3315], ["Cl", "1b", 0.8059, 0.5, 0.9167]]}}, "values": {"formation_energy_eV_per_atom": -0.815, "energy_above_hull_meV_per_atom": 15, "cohesive_energy_eV_per_atom": 2.56, "band_gap_eV": 1.71, "gap_is_direct": true, "least_direct_gap_eV": 1.71, "density_g_per_cm3": 4.19, "volume_Å3_per_atom": 26.56, "magnetic_order": "none", "formation_energy_with_spin_orbit_eV_per_atom": -0.811, "band_gap_with_spin_orbit_eV": 1.69, "least_direct_gap_with_spin_orbit_eV": 1.69, "dimensions_of_bonding": 3, "is_polar": true, "nearest_neighbours_Å": {"Zn–Cl": 2.29, "Zn–As": 2.34, "Zn–I": 2.72}, "neighbours": {"Zn1": "3 Cl (1 at 2.30 and 2 at 2.47 Å) and 1 As at 2.34 Å [ZnCl₃As tetrahedron, angles 99 to 124°]", "Zn2": "1 Cl at 2.29 Å, 1 As at 2.36 Å (Cl–Zn–As 123°) and 2 I at 2.72 Å [ZnClAsI₂ tetrahedron, angles 98 to 123°]", "Zn3": "2 As at 2.36 Å, 1 Cl at 2.45 Å and 1 I at 2.77 Å [ZnAs₂ClI tetrahedron, angles 100 to 121°]", "As": "4 Zn (1 at 2.34 and 3 at 2.36 Å)", "I": "3 Zn (2 at 2.72 and 1 at 2.77 Å)", "Cl1": "2 Zn at 2.29 and 2.30 Å (111° apart)", "Cl2": "3 Zn (1 at 2.45 and 2 at 2.47 Å)"}, "shortest_distances_of_other_pairs_Å": {"Zn–Zn": 3.69}, "lowest_mixture_of_other_formulas": [{"formula": "ZnCl2", "space_group": "P4_2/nmc", "share_of_atoms": 0.429, "formation_energy_eV_per_atom": -1.424, "structure_is_from": "the Materials Project"}, {"formula": "Zn3AsI3", "space_group": "Pm", "share_of_atoms": 0.333, "formation_energy_eV_per_atom": -0.516, "structure_is_by_analogy": true}, {"formula": "Zn3As2", "space_group": "I4_1/acd", "share_of_atoms": 0.238, "formation_energy_eV_per_atom": -0.199, "structure_is_from": "the Materials Project"}], "energy_above_that_mixture_meV_per_atom": 15}, "notes_on_the_results": {"notes": ["Through its 1 As and 3 Cl, Zn1 shares corners with 8 Zn (Zn–As/Cl–Zn 103 to 117°). Through its 1 As, 2 I and 1 Cl, Zn2 shares corners with 8 Zn (Zn–Cl/As/I–Zn 98 to 113°). Through its 2 As, 1 I and 1 Cl, Zn3 shares corners with 10 Zn (Zn–As/Cl/I–Zn 103 to 121°).", "The formation energy is relative to hcp Zn, grey As, solid I₂ and Cl₂ molecules.", "No moments survive from a start with parallel spins.", "The band gap is direct, at Γ."], "on_the_method": {"known_error": "On compounds with a large volume per atom in our tests, it missed measured formation enthalpies by 0.06 eV per atom and volumes by 1.7% on average. Its competing phases and elements may have used any of our builds. Put on one zero, their energies agreed within 0.13 meV per atom in nine of ten, but about one magnetic run in fifty ended in another state."}}, "run_times": {"relaxation_and_ground_state": ["The learned potential PET-MAD, first guess at the structure, which DFT may not use (7 atoms): 9 s on 4 vCPUs (Intel Xeon).", "r²SCAN+rVV10 single point, 3 runs (7 atoms): from 10 s (32 k-points) to 28 s (192 k-points) on 4 vCPUs (Intel Xeon), summing to 61 s.", "r²SCAN+rVV10 relaxation (7 atoms, 48 k-points, 6 steps): 32 s on 4 vCPUs (Intel Xeon).", "r²SCAN+rVV10 single point with band energies (7 atoms, 54 k-points, bands at 120 k-points): 6 s on 16 vCPUs (AMD EPYC).", "r²SCAN+rVV10 single point with band energies (7 atoms, 54 k-points, bands at 11 k-points): 17 s on 4 vCPUs (Intel Xeon).", "r²SCAN+rVV10+SOC single point with band energies (7 atoms, 32 k-points, bands at 11 k-points): 7 s on 16 vCPUs (Intel Xeon).", "Together these used 11 vCPU-minutes."]}}